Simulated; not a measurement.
{"material": "amorphous HfSiO₄", "defect": "Sb in place of Hf", "method": "These results are calculated by density functional theory, in the hybrid HSE06 unless a key names another functional. The film is modelled by 6 periodic cells, with no surface, which were chosen from 8 for a low energy, a wide gap and few dangling bonds. First the learned potential PET-MAD-S 1.6 quenched them from the melt at about 70 K/ps, with springs to keep hot anions from pairing. r²SCAN then aged each by keeping whichever of over 100 local disturbances lowered it, and r²SCAN+rVV10 relaxed it to zero stress. Plain r²SCAN then relaxed its atoms once more. Each site is a random Hf atom of a cell. The film only relaxes about the defect, and isn't melted or annealed with it, so an impurity that was there during growth may be bonded otherwise. Our plane-wave PAW DFT code relaxed each charge at fixed volume and spin, first in r²SCAN (500 eV) from distorted starts and from the neighbouring charges' structures, and then in HSE06 (450 eV) from the best of those, at Γ. Spin–orbit coupling and zero-point motion are left out. Charged cells have Kumagai and Oba's correction, and vertical levels that of Gake et al., both in our own code, with the film's dielectric constants from perturbation theory in r²SCAN, at Γ in one to three of its cells.", "known_error": "In our tests, mostly on vacancies, H and main-group guests in oxides and nitrides, a site's thermodynamic level in HSE06 moved by 0.05 eV in VASP at the same structures (root mean square), by 0.2 in a cell four times as large, and by 0.2 with 60% more starts, which moved a mean of six sites by 0.1. Most hardly moved, and a few by 1 eV or more. Those starts moved HSE06's vertical levels by 0.4 eV, and formation energies in both HSE06 and r²SCAN by 0.2, apart from two sites in Si₃N₄. Where we compared them, HSE06's gaps of such cells lay from about 1.5 eV under measured ones (SiO₂ and AlN) to about 1 over (Nb₂O₅), so whether a level near an edge is in a real film's gap isn't settled.", "check_against_measurements": "In HSE06, eleven vertical levels in amorphous oxides were 0.9 eV from measured absorption, photoemission and detrapping energies (root mean square), which misses our bar of 0.6, though an absorption also has the attraction that these leave out. The error in a change was 1.2 eV, against 2.1 for predicting none. HSE06's thermodynamic levels in two silicate glasses failed against redox potentials in melts: under 80% of pairs were in order, and changes were worse than predicting none. A melt compensates each charge and these cells don't, and the errors follow the defect's charge, by about 1 eV for each unit.", "definitions": "A level is the Fermi level at which two relaxed charges are equal in energy, whatever barrier lies between them. A vertical level keeps the atoms of its first charge, and has no attraction between electron and hole. Each method's edges are its own highest filled and lowest empty levels of the same cell with nothing added. They can be tail states, and they and the film's own traps can lie on the miscoordinated atoms that a fast quench leaves. U is the level at which a charge gains an electron less that at which it loses one. It is given only at sites where every carrier is on or beside the defect, and the spin on the Sb changes in both steps with no bond between anions made or broken, so its mean needn't be the difference of the mean levels. A carrier counts as spread if under about half of it lies in a sphere of 15 atoms' volume. So small a cell can't hold a shallow, hydrogen-like state. A state with no unpaired electron is spin-restricted. Each method has its own state of each charge, which is the lowest that it found, except that one with a spread carrier has to be 0.7 eV lower to count, and one with a carrier trapped elsewhere 0.5 eV. Charges that weren't tried can be lower, as the film itself can trap further carriers. A bond is any contact within 0.45 Å of the covalent radii's sum that no third atom bridges at over 80°. Formation energies have the Fermi level at the method's own valence edge, and exchange atoms with rhombohedral Sb and hcp Hf. They leave out what the glass itself gained, where undoing the defect shows a gain. If the Sb held all the change, its formal valence would be the charge plus 4. An atom's spin or share is that in its Voronoi cell.", "charges_tried": ["+1", "0", "−1"], "site": "4 of 6", "place_angstrom": [7.97, 11.83, 8.65], "bonds_of_the_Hf_that_was_there_in_r2scan": "O at 2.02, O at 2.08, O at 2.12, O at 2.16, O at 2.19, O at 2.23, O at 2.31 Å", "the_host_cells_atoms_by_number_of_bonds_in_r2scan": {"Hf": {"5": 4, "6": 9, "7": 5}, "O": {"2": 37, "3": 33, "4": 2}, "Si": {"4": 18}}, "structure_before_relaxing_made_from_the_r2scan_host": {"lattice_angstrom": [[11.671, 0.136, -0.065], [0.136, 11.793, 0.113], [-0.066, 0.114, 11.023]], "positions_angstrom": {"Hf1": [11.41, 11.2, 8.56], "Hf2": [4.65, 9.94, 5.41], "Hf3": [6.62, 8.73, 2.95], "Hf4": [5.67, 0.86, 3.98], "Hf5": [9.27, 8.8, 1.05], "Hf6": [10.23, 3.2, 1.16], "Hf7": [3.83, 8.27, 1.97], "Hf8": [5.29, 6.45, 5.55], "Hf9": [5.61, 5.52, 9.22], "Hf10": [6.31, 8.98, 8.08], "Hf11": [10.28, 2.3, 8.36], "Hf12": [6.39, 11.01, 0.47], "Hf13": [8.24, 10.66, 5.15], "Hf14": [5.71, 2.35, 0.66], "Hf15": [9.15, 7.39, 5.7], "Hf16": [7.79, 4.68, 6.71], "Hf17": [9.25, 2.15, 4.93], "O18": [7.54, 10.64, 6.95], "O19": [0.67, 1.09, 8.43], "O20": [11.48, 3.58, 7.49], "O21": [1.17, 6.86, 9.68], "O22": [1.81, 2.32, 6.34], "O23": [0.93, 4.69, 5.54], "O24": [10.71, 7.82, 8.32], "O25": [3.38, 10.98, 4.02], "O26": [9.76, 3.53, 10.1], "O27": [8.96, 8.13, 10.3], "O28": [9.8, 1.26, 1.34], "O29": [9.29, 5.88, 3.7], "O30": [0.27, 10.84, 6.74], "O31": [4.72, 10.29, 7.57], "O32": [9.98, 5.2, 1.3], "O33": [6.14, 0.87, 2.03], "O34": [3.28, 0.73, 7.89], "O35": [2.2, 9.01, 2.75], "O36": [5.1, 0.8, 10.74], "O37": [0.75, 9.47, 9.25], "O38": [7.55, 3.04, 0.27], "O39": [1.28, 7.79, 7.23], "O40": [2.63, 3.85, 2.88], "O41": [7.49, 4.55, 8.91], "O42": [5.82, 8.44, 6.19], "O43": [0.48, 3.04, 1.47], "O44": [7.77, 3.82, 4.8], "O45": [8.24, 8.19, 7.69], "O46": [6.71, 10.28, 9.63], "O47": [8.19, 11.91, 10.83], "O48": [2.85, 3.02, 0.34], "O49": [10.01, 11.86, 4.85], "O50": [3.21, 7.4, 0.32], "O51": [4.95, 3.49, 9.88], "O52": [6.02, 0.78, 8.04], "O53": [11.15, 2.63, 5.03], "O54": [9.58, 10.19, 8.83], "O55": [1.72, 5.28, 0.78], "O56": [2.62, 9.2, 5.48], "O57": [9.0, 2.96, 6.75], "O58": [11.02, 7.04, 5.2], "O59": [4.76, 8.36, 3.94], "O60": [8.16, 2.05, 8.95], "O61": [5.77, 5.23, 7.15], "O62": [3.35, 5.34, 9.81], "O63": [4.64, 2.51, 4.15], "O64": [10.49, 0.72, 9.95], "O65": [5.55, 7.44, 8.97], "O66": [5.17, 9.63, 1.46], "O67": [9.67, 0.57, 7.51], "O68": [6.45, 5.68, 0.0], "O69": [5.45, 6.95, 2.13], "O70": [7.2, 4.95, 2.42], "O71": [1.85, 6.92, 4.72], "O72": [10.32, 10.45, 0.78], "O73": [4.59, 5.15, 4.21], "O74": [0.56, 10.4, 4.23], "O75": [7.75, 9.99, 1.79], "O76": [9.26, 3.27, 3.03], "O77": [0.17, 5.55, 3.18], "O78": [9.28, 5.81, 6.89], "O79": [6.27, 10.54, 4.17], "O80": [7.31, 6.32, 5.37], "O81": [7.77, 7.42, 1.72], "O82": [2.49, 3.04, 8.75], "O83": [10.49, 7.73, 2.14], "O84": [10.0, 9.55, 5.61], "O85": [8.04, 8.71, 4.37], "O86": [7.51, 0.94, 4.7], "O87": [4.97, 3.69, 1.9], "O88": [4.8, 0.22, 5.76], "O89": [3.67, 6.99, 6.59], "Si90": [9.37, 8.56, 8.81], "Si91": [6.72, 6.18, 1.47], "Si92": [3.33, 3.66, 9.94], "Si93": [0.61, 7.98, 8.66], "Si94": [10.43, 6.18, 2.49], "Si95": [9.82, 11.92, 0.34], "Si96": [11.12, 10.73, 5.34], "Si97": [4.7, 0.16, 7.4], "Si98": [4.22, 3.85, 3.33], "Si99": [2.11, 9.98, 4.02], "Si100": [0.49, 3.26, 6.1], "Si101": [2.05, 1.76, 7.84], "Si102": [0.53, 5.99, 4.7], "Si103": [2.3, 6.34, 10.68], "Si104": [8.12, 3.38, 9.85], "Si105": [1.89, 3.8, 1.45], "Si106": [8.33, 4.56, 3.47], "Si107": [2.34, 7.66, 6.06], "Sb108": [7.97, 11.83, 8.65]}}, "gap_in_hse06_ev": 5.93, "gap_in_r2scan_ev": 4.77, "levels": [{"charges": "+1/0", "above_valence_edge_in_hse06_ev": 3.12, "below_conduction_edge_in_hse06_ev": 2.82, "above_valence_edge_in_r2scan_ev": 2.27}, {"charges": "0/−1", "above_valence_edge_in_hse06_ev": 2.2, "below_conduction_edge_in_hse06_ev": 3.74, "above_valence_edge_in_r2scan_ev": 1.41}, {"charges": "+1/−1", "above_valence_edge_in_hse06_ev": 2.66, "below_conduction_edge_in_hse06_ev": 3.28, "above_valence_edge_in_r2scan_ev": 1.84}], "vertical_levels": [{"from_charge": "+1", "to_charge": "0", "above_valence_edge_in_hse06_ev": 4.66, "below_conduction_edge_in_hse06_ev": 1.28}, {"from_charge": "0", "to_charge": "+1", "above_valence_edge_in_hse06_ev": 1.51, "below_conduction_edge_in_hse06_ev": 4.43}, {"from_charge": "0", "to_charge": "−1", "above_valence_edge_in_hse06_ev": 3.94, "below_conduction_edge_in_hse06_ev": 2.0}, {"from_charge": "−1", "to_charge": "0", "above_valence_edge_in_hse06_ev": 0.54, "below_conduction_edge_in_hse06_ev": 5.39}], "u_by_charge_in_hse06_ev": {"0": -0.92}, "states_in_hse06": [{"charge": "+1", "unpaired_electrons": 0, "lowest_of_the_charges_tried_at_fermi_levels": "below 2.66 eV", "formation_energy_in_r2scan_ev": 6.24, "correction_included_in_hse06_ev": 0.07, "bonds_of_the_added_Sb": "O at 1.98, O at 2.02, O at 2.02, O at 2.07, O at 2.07, O at 2.08, O at 2.29 Å", "other_minima": [{"uncorrected_energy_over_this_in_hse06_ev": 0.15, "unpaired_electrons": 0}], "unpaired_electrons_tried_in_either_method": [0], "starts": {"HSE06": 2, "r²SCAN": 7}, "largest_force_ev_per_angstrom": 0.018, "relaxed_positions_of_atoms_that_moved_over_0.15_angstrom": {"Hf14": [5.53, 2.35, 0.62], "O38": [7.38, 2.95, 0.21], "O67": [9.54, 0.5, 7.62]}}, {"charge": "0", "unpaired_electrons": 1, "carriers": "on or beside the defect", "formation_energy_in_r2scan_ev": 8.51, "bonds_of_the_added_Sb": "O at 2.01, O at 2.10, O at 2.11, O at 2.20, O at 2.27, O at 2.31 Å", "atoms_with_most_spin": [{"atom": "Sb108", "spin": 0.32}, {"atom": "O67", "spin": 0.15, "from_the_added_atom_angstrom": 2.2, "bonds": "Hf at 2.03, Sb at 2.20, Hf at 2.24 Å"}, {"atom": "O47", "spin": 0.1, "from_the_added_atom_angstrom": 2.3, "bonds": "Si at 1.66, Hf at 2.12, Sb at 2.31 Å"}], "unpaired_electrons_tried_in_either_method": [1], "starts": {"HSE06": 2, "r²SCAN": 15}, "largest_force_ev_per_angstrom": 0.032}, {"charge": "−1", "unpaired_electrons": 0, "carriers": "on or beside the defect", "lowest_of_the_charges_tried_at_fermi_levels": "above 2.66 eV", "formation_energy_in_r2scan_ev": 9.92, "correction_included_in_hse06_ev": 0.19, "bonds_of_the_added_Sb": "O at 1.97, O at 2.12, O at 2.14, O at 2.30 Å", "other_minima": [{"uncorrected_energy_over_this_in_hse06_ev": 0.08, "unpaired_electrons": 0}], "unpaired_electrons_tried_in_either_method": [0, 2], "starts": {"HSE06": 2, "r²SCAN": 19}, "largest_force_ev_per_angstrom": 0.02, "relaxed_positions_of_atoms_that_moved_over_0.15_angstrom": {"Hf6": [10.08, 3.21, 1.26], "Hf11": [10.48, 2.41, 8.46], "Hf14": [5.97, 2.38, 0.58], "Hf16": [7.81, 4.75, 6.9], "Hf17": [9.3, 1.94, 5.52], "O18": [7.35, 10.57, 6.83], "O19": [0.71, 1.18, 8.57], "O20": [11.61, 3.74, 7.6], "O27": [8.86, 8.3, 10.2], "O28": [9.95, 1.22, 1.24], "O34": [3.05, 0.56, 7.72], "O38": [7.83, 3.38, 0.6], "O41": [7.54, 4.79, 9.08], "O44": [7.99, 3.76, 5.07], "O46": [6.55, 10.48, 9.6], "O47": [8.11, 11.94, 10.99], "O48": [2.66, 3.05, 0.24], "O51": [4.94, 3.58, 10.02], "O52": [5.65, 0.95, 7.97], "O53": [10.98, 2.87, 5.17], "O54": [9.74, 10.19, 8.58], "O57": [8.82, 2.98, 7.31], "O60": [7.19, 2.27, 9.61], "O64": [10.32, 0.7, 9.79], "O65": [5.66, 7.53, 9.04], "O67": [10.1, 0.94, 7.14], "O68": [6.36, 5.62, 0.15], "O70": [7.16, 4.97, 2.71], "O74": [0.52, 10.25, 4.17], "O82": [2.7, 2.99, 8.65], "O88": [4.71, 0.19, 5.64], "Si91": [6.73, 6.09, 1.62], "Si97": [4.52, 0.12, 7.26], "Si104": [8.05, 3.56, 10.03], "Si106": [8.37, 4.48, 3.65], "Sb108": [7.54, 12.18, 8.77]}}]}